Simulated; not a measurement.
{"formula": "C4H8N2O3", "space_group": "P2_1", "property": "spin–orbit splittings at the band edges", "method": {"name": "r²SCAN with spin–orbit coupling", "program": "dft", "known_error": "In our tests on 11 semiconductors with no atom heavier than tellurium, r²SCAN's split-off energies were typically 5% under the measured ones (in Carrier and Wei, arXiv:cond-mat/0403409), while its gaps are usually too narrow, and its spin splittings have had only one test against measurement (Sakano et al., arXiv:1205.3005)."}, "notes": ["The bands, and so the gap, were made self-consistent with spin–orbit coupling, with no atom moved.", "Coordinates of k are in the reciprocal axes of the conventional cell.", "The remaining notes are on the crystal's structure and ground state.", "In a crystal of molecules, the gap in r²SCAN+rVV10 was typically 35 to 45% narrower than by G₀W₀ in our tests."], "values": {"r²SCAN_gap_without_the_coupling_eV": 4.73, "r²SCAN_gap_with_the_coupling_eV": 4.73, "valence_top_at": "zone-boundary point k = (0, 0, 0.5)", "conduction_bottom_at": "near k = (0.08, 0, 0.04)", "valence_spin_splitting_meV": 0, "valence_spin_splitting_coefficient_α_eV_Å": "under 0.05", "conduction_spin_splitting_meV": 0}, "measured": ["Measured: optical gap 4.95 eV (powder, 300 K, optical absorption onset)."], "structure": {"cell": {"a": 5.038, "b": 6.543, "c": 8.015, "beta": 92.13}, "sites": [["C", "2a", 0.065, 0, 0.4807], ["C", "2a", 0.1741, 0.0417, 0.3079], ["C", "2a", 0.2577, 0.8409, 0.2268], ["C", "2a", 0.3246, 0.8736, 0.0464], ["H", "2a", 0.0178, 0.1145, 0.2312], ["H", "2a", 0.0689, 0.4051, 0.0192], ["H", "2a", 0.0903, 0.7353, 0.2332], ["H", "2a", 0.1518, 0.9458, 0.818], ["H", "2a", 0.3455, 0.311, 0.394], ["H", "2a", 0.429, 0.7746, 0.2943], ["H", "2a", 0.4328, 0.6164, 0.6223], ["H", "2a", 0.4441, 0.2442, 0.2057], ["O", "2a", 0.1834, 0.4753, 0.5174], ["O", "2a", 0.2264, 0.9886, 0.602], ["O", "2a", 0.4418, 0.3697, -0.0005], ["N", "2a", 0.1199, 0.9104, 0.9408], ["N", "2a", 0.4006, 0.186, 0.3216]], "relaxed_in": "r²SCAN+rVV10", "starting_structure": "a measured one from the Crystallography Open Database"}, "ground_state": {"method": "r²SCAN+rVV10", "program": "dft", "energy_above_hull_meV_per_atom": 95, "magnetic_order": "none"}, "notes_on_the_results": {"notes": ["Without the coupling, neither edge is a threefold level that lies clear of the other bands, so no split-off energy is given.", "Spins at the valence edge: the band's two branches lie within 1 meV of each other. Near the zone-boundary point k = (0, 0, 0.5) they have no splitting that is linear in k, or one with a coefficient under 0.05 eV Å. The fit gives about 0.005, which is too small to be resolved here.", "Spins at the conduction edge: the band's two branches lie within 1 meV of each other. The edge lies 0.110 Å⁻¹ from Γ, where time reversal makes them meet, and 1.9 meV lower than the band there. That is more than the splitting, so the edge has been moved by something else, and no linear coefficient describes it."]}, "run_times": {"this_property": ["r²SCAN single point (34 atoms, 40 k-points): 15 s on 4 vCPUs (AMD EPYC).", "r²SCAN single point (34 atoms, 144 k-points): 16 s on 16 vCPUs (AMD EPYC).", "r²SCAN single point with band energies, 2 runs (34 atoms, 40 k-points): 8 s (bands at 10 k-points) and 16 s (bands at 97 k-points) on 16 vCPUs (AMD EPYC).", "r²SCAN+SOC single point with band energies (34 atoms, 40 k-points, with a search for the band edges over many further k-points): 58 s on 16 vCPUs (AMD EPYC).", "Together these used 27 vCPU-minutes."]}}